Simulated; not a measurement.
{"formula": "CaMgSi2O6", "space_group": "C2/c", "property": "electric field gradients and quadrupole couplings", "method": {"name": "r²SCAN", "program": "dft", "known_error": "In our tests on 74 crystals, 83 quadrupole couplings of various elements lay typically 10% from the measured ones, and within 25% four times in five, though small ones can be far off."}, "notes": ["The gradients are for atoms at rest. Vzz is the tensor's principal value of largest size. A coupling is the size of eQVzz/h, for the isotope's tabulated quadrupole moment Q (Stone, IAEA, INDC(NDS)-0833, 2021). A site's number counts its element's sites in the structure's order.", "The remaining notes are on the crystal's structure and ground state.", "The gap in r²SCAN is typically 20 to 30% too narrow, by our tests."], "caution": "Some of these results are doubtful; see the notes after them.", "structure": {"cell": {"a": 9.759, "b": 8.907, "c": 5.26, "beta": 105.99}, "sites": [["Ca", "4e", 0, 0.1993, 0.25], ["Mg", "4e", 0, 0.5913, 0.25], ["Si", "8f", 0.2136, 0.0935, 0.7691], ["O", "8f", 0.1156, 0.4123, 0.1425], ["O", "8f", 0.1382, 0.2505, 0.6799], ["O", "8f", 0.1494, 0.0174, 0.0028]], "relaxed_in": "r²SCAN", "starting_structure": "a measured one from the Crystallography Open Database"}, "values": {"sites": {"Ca": {"Vzz_1e21_V_per_m2": 4.26, "asymmetry": 0.68, "isotope": "43Ca", "quadrupole_coupling_size_MHz": 4.2, "highest_NQR_line_MHz": 0.857}, "Mg": {"Vzz_1e21_V_per_m2": 0.35, "asymmetry": 0.85, "Vzz_axis": "at 46° to its shortest bond (to O)", "isotope": "25Mg", "quadrupole_coupling_size_MHz": 1.66, "highest_NQR_line_MHz": 0.45}, "Si": {"Vzz_1e21_V_per_m2": -4.79, "asymmetry": 0.48}, "O1": {"Vzz_1e21_V_per_m2": 4.95, "asymmetry": 0.22, "isotope": "17O", "quadrupole_coupling_size_MHz": 3.06, "highest_NQR_line_MHz": 0.91}, "O2": {"Vzz_1e21_V_per_m2": 4.95, "asymmetry": 0.06, "isotope": "17O", "quadrupole_coupling_size_MHz": 3.06, "highest_NQR_line_MHz": 0.918}, "O3": {"Vzz_1e21_V_per_m2": 7.85, "asymmetry": 0.21, "isotope": "17O", "quadrupole_coupling_size_MHz": 4.86, "highest_NQR_line_MHz": 1.45}}}, "measured": ["The measured quadrupole coupling of its Mg atoms is 2.1 MHz, for ²⁵Mg, by magic-angle-spinning NMR, on a powder (Sen et al., The Journal of Physical Chemistry B, 2023).", "The measured asymmetry of the field gradient of its Mg atoms is 0.75, by magic-angle-spinning NMR, on a powder (Sen et al., The Journal of Physical Chemistry B, 2023)."], "ground_state": {"method": "r²SCAN", "program": "dft", "energy_above_hull_meV_per_atom": 0, "magnetic_order": "none"}, "notes_on_the_results": {"notes": ["Where the asymmetry is near 1, Vzz's sign and axis say little.", "The remaining notes are on the crystal's structure and ground state.", "Learned potentials relaxed some other structures of this formula and put them higher, and DFT didn't calculate them, so one may still be lower."]}, "run_times": {"this_property": ["r²SCAN single point with electric field gradients (20 atoms, 168 k-points): 6 s on 16 vCPUs (AMD EPYC)."]}}